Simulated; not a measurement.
{"formula": "Eu2As2O7", "space_group": "P1", "property": "Bader charges", "method": {"name": "r²SCAN, with Bader's analysis of the density", "program": "our DFT code", "known_error": "In our tests on over 100 crystals, our DFT code's and VASP's mean charges of an element differed by 0.01 e in the median, and by about 0.3 e at most, in perchlorates, where our DFT code's match a calculation with all the electrons."}, "notes": ["Sites are numbered by element in the order of the structure's list, and are given only where an element's atoms differ by 0.05 e or more.", "A Bader charge is not an oxidation state: in a salt it's usually smaller, and in an alloy it also counts how the atoms share the space.", "Our own script averages the atoms' charges, and gives any maximum of the density on a bond between two like atoms of a non-metal or metalloid to those atoms.", "The remaining notes are on the crystal's structure and ground state.", "r²SCAN can make the volume of a compound of divalent Eu 5% too small. It also binds trivalent Eu too weakly, by about 0.6 eV for each Eu atom beyond its usual error, in our test against measurement.", "r²SCAN can choose the wrong magnetic order in a metal."], "caution": "Some of these results are doubtful; see the notes after them.", "structure": {"cell": {"a": 6.92, "b": 6.964, "c": 7.101, "alpha": 91.6, "beta": 93.43, "gamma": 115.02}, "sites": [["Eu", "1a", 0, 0, 0], ["Eu", "1a", 0.0067, 0.5379, 0.299], ["Eu", "1a", 0.4899, 0.1006, 0.3719], ["Eu", "1a", 0.5095, 0.6239, 0.6523], ["As", "1a", 0.0149, 0.4784, 0.8132], ["As", "1a", 0.0225, 0.0628, 0.503], ["As", "1a", 0.4658, 0.5602, 0.184], ["As", "1a", 0.5747, 0.1543, 0.8687], ["O", "1a", 0.0391, 0.6695, 0.9864], ["O", "1a", 0.0671, 0.9191, 0.3231], ["O", "1a", 0.1267, 0.6122, 0.6203], ["O", "1a", 0.213, 0.3692, 0.1619], ["O", "1a", 0.2743, 0.2391, 0.5757], ["O", "1a", 0.3727, 0.1455, 0.9895], ["O", "1a", 0.4304, 0.7389, 0.3332], ["O", "1a", 0.5129, 0.971, 0.6908], ["O", "1a", 0.5794, 0.6747, 0.9914], ["O", "1a", 0.6297, 0.4833, 0.3217], ["O", "1a", 0.7018, 0.3894, 0.7501], ["O", "1a", 0.7533, 0.1597, 0.044], ["O", "1a", 0.8697, 0.1812, 0.4198], ["O", "1a", 0.8937, 0.8991, 0.6697]], "relaxed_in": "r²SCAN", "starting_structure": "a guess, made by putting other elements into another crystal's structure, and relaxing or resizing it with learned potentials"}, "values": {"mean_charges_e": null}, "ground_state": {"method": "r²SCAN", "program": "our DFT code", "energy_above_hull_meV_per_atom": 0, "magnetic_order": "ferromagnetic", "kind_of_order_is_decided_in_this_method": false}, "notes_on_the_results": {"notes": ["A run for this analysis departs from the ground state's: a moment differs by 12.76 μB. So one of the two isn't converged, or they are in different states. For that reason its figures, which follow, don't count as the crystal's values.", "Bader charges, in e, as each element's mean: Eu +1.97, As +2.53 and O −1.29.", "Where an element's atoms differ, their charges by site are: As1 +1.70, As2 +2.82, As3 +2.81, As4 +2.80, O1 −1.29, O2 −1.32, O3 −1.28, O4 −1.27, O5 −1.30, O6 −1.28, O7 −1.33, O8 −1.27, O9 −1.27, O10 −1.32, O11 −1.24, O12 −1.29, O13 −1.29 and O14 −1.28.", "The atoms' regions have mean volumes, in Å³, of: Eu 16.5, As 9.5 and O 14.6.", "The remaining notes are on the crystal's structure and ground state.", "Learned potentials relaxed some other structures of this formula and put them higher, and DFT didn't calculate them, so one may still be lower.", "Its Eu has a moment of about 6 μB, which marks it as trivalent, or nearly so. The real trivalent ion has no moment in its ground state, since its orbital moment, which is left out here, cancels its spin. r²SCAN also puts its one empty majority-spin 4f level at or just above the Fermi level, which closes any real gap or makes it far too narrow.", "The magnetic order is undecided, since the lowest states are too close to rank with confidence.", "The ground state's Fermi level lies less than 0.1 eV above a gap of about 0.4 eV, with 2 electrons between them for every 22 atoms, and less than 0.1 eV below a gap of about 2.2 eV, with 2 holes between them for every 22 atoms. r²SCAN puts europium's filled 4f states too high, which often closes a gap, and then makes its magnetic order unreliable. In that functional the crystal's electrons nearly fill whole bands, so the real one may well be a semiconductor."]}, "run_times": {"this_property": ["Our DFT code, r²SCAN single point with Bader charges, with its SCF unconverged (22 atoms, 336 k-points, spin-polarised): 29 min on 16 vCPUs (Intel Xeon).", "Our DFT code, r²SCAN single point with Bader charges (22 atoms, 336 k-points, spin-polarised): 79 min on 32 vCPUs (Intel Xeon).", "Together these used 50 vCPU-hours."]}}